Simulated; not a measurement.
{"material": "amorphous Hf₇₉Al₂₁ oxynitride with 7% N", "nominal_atomic_percent": {"Al": 7.42, "Hf": 27.91, "N": 4.53, "O": 60.15}, "how_its_cells_were_made": "The learned potential PET-MAD-S 1.6 cooled 6 melts of about 100 atoms (starting temperature 4300 to 4500 K) at 94 to 99 K/ps, with its pressure corrected to DFT's, to 45% of their starting temperature, and then to 300 K in a few ps. VASP, in r²SCAN+rVV10 without spin, then relaxed each glass's atoms and volume at 0 K. Springs kept the hot anions from pairing. So fast a quench leaves more disorder than a real glass has, and the composition may really crystallise or unmix.", "cell": "Number 3 of 6. One cell's values scatter about the glass's.", "atoms_in_the_cell": {"Al": 7, "Hf": 28, "N": 5, "O": 59}, "structure": {"method": "A learned potential's quench, last relaxed in r²SCAN+rVV10 by our DFT code.", "cubic_cell_side_angstrom": 10.628, "positions_angstrom": {"Al": [[9.3, 8.78, 3.82], [0.56, 4.23, 7.26], [10.32, 6.86, 1.46], [6.57, 10.19, 3.69], [5.93, 5.92, 7.05], [7.93, 8.38, 1.18], [3.95, 0.85, 8.96]], "Hf": [[1.01, 5.09, 4.42], [2.78, 6.64, 7.74], [6.59, 10.48, 9.84], [0.79, 2.51, 1.74], [3.75, 4.73, 2.06], [1.15, 1.04, 9.45], [9.03, 2.57, 8.88], [4.36, 8.39, 2.38], [2.13, 8.6, 10.15], [6.23, 3.55, 9.98], [5.31, 6.56, 10.4], [1.18, 8.7, 6.27], [6.09, 3.08, 3.33], [8.31, 4.56, 1.62], [6.01, 1.31, 6.61], [3.75, 0.79, 1.68], [3.54, 3.61, 7.35], [1.03, 4.94, 10.18], [9.82, 0.75, 6.47], [8.5, 5.82, 9.31], [1.42, 9.48, 2.81], [3.76, 7.06, 4.96], [7.58, 8.59, 6.61], [7.05, 6.37, 3.96], [9.45, 9.11, 9.15], [8.3, 3.75, 5.83], [2.24, 1.78, 5.0], [9.07, 1.28, 3.32]], "N": [[5.48, 7.64, 3.95], [2.82, 8.29, 3.67], [2.88, 9.47, 1.25], [2.1, 4.79, 8.4], [4.19, 5.5, 6.67]], "O": [[7.08, 5.46, 5.8], [9.06, 10.41, 4.73], [4.61, 4.54, 0.08], [9.09, 7.56, 10.57], [2.69, 10.26, 9.06], [2.08, 1.38, 0.64], [4.21, 2.68, 2.58], [8.13, 4.08, 7.78], [8.33, 7.74, 4.9], [7.9, 4.29, 3.65], [10.25, 8.49, 2.2], [2.73, 2.07, 8.58], [6.45, 10.27, 5.49], [4.83, 0.92, 10.55], [7.07, 1.24, 3.24], [1.33, 3.1, 3.62], [9.86, 0.61, 8.68], [10.15, 4.73, 5.84], [8.55, 7.4, 8.04], [6.41, 2.87, 5.33], [6.16, 8.37, 0.46], [0.14, 0.63, 2.49], [4.1, 6.64, 1.39], [0.08, 5.86, 2.94], [8.26, 9.89, 0.14], [6.3, 5.55, 8.75], [9.47, 2.86, 2.03], [0.19, 2.76, 10.23], [9.86, 5.33, 0.55], [1.55, 6.57, 5.87], [10.24, 4.99, 8.66], [0.48, 9.77, 10.22], [0.34, 8.79, 4.51], [1.21, 6.87, 0.33], [8.19, 6.73, 2.27], [8.26, 3.85, 10.2], [7.04, 5.7, 0.36], [10.6, 2.54, 7.49], [5.98, 7.66, 6.97], [9.92, 9.36, 7.01], [3.73, 7.39, 9.36], [1.92, 3.58, 6.04], [5.3, 0.15, 8.13], [1.97, 4.14, 1.18], [1.17, 7.92, 8.27], [5.16, 10.28, 2.63], [7.83, 9.31, 2.78], [5.29, 2.86, 8.2], [1.23, 0.37, 6.02], [9.55, 2.26, 4.94], [7.28, 1.68, 9.64], [3.19, 8.33, 6.5], [7.64, 9.8, 8.28], [2.55, 0.59, 3.4], [6.69, 3.23, 1.39], [8.03, 1.7, 6.99], [4.0, 1.89, 5.96], [2.95, 5.44, 3.8], [5.51, 5.01, 3.13]]}}, "density": {"method": "The volume that VASP's r²SCAN+rVV10 gave after the learned potential's quench.", "known_error": "It was 4% from the measured density (root mean square) in 45 oxide glasses and dense films.", "g_per_cm3": 8.58}, "thermal_conductivity": {"method": "Calculated by the harmonic theory of Allen and Feldman, in r²SCAN+rVV10 without spin, by our plane-wave PAW DFT code. That relaxed the cell's atoms again at its volume, to 0.003 eV/Å, and found its force constants by perturbation theory, at 500 eV and Γ. They were interpolated to 4×4×4 wavevectors, with the long-ranged forces of the Born charges. A mode's diffusivity sums its couplings to the others by the heat flux, and we gave that sum's delta function a Gaussian's standard deviation of 1.2 meV, which is four spacings of the lower half of the modes. The modes have Bose–Einstein statistics, and the structure is frozen at every temperature. Anharmonicity, the long free paths of sound waves, any electrons' heat and a film's interfaces are left out.", "known_error": "It usually reads low, and it failed its check on films. For about 55 bulk oxide glasses at room temperature, it gave a median 0.8 of the measured value, and 0.65 to 1.1 for eight in ten. About a quarter of those were measured as diffusivities, which we multiplied by our own heat capacities. For 19 oxide and nitride films the median was 0.8 too, but that range was 0.5 to 1.6, and it predicted the changes between one laboratory's films no better than assuming none. In–Zn and In–Ga–Zn oxides read 0.45 to 0.75, and no oxide of Hf or Zr could be checked. Other temperatures are nearly unchecked, and the cold values can be much lower still, as Si₃N₄'s was at 100 K.", "at_300_k_w_per_m_k": 0.82, "along_x_y_and_z_at_300_k_w_per_m_k": [0.849, 0.816, 0.796], "by_temperature_w_per_m_k": {"100 K": 0.385, "150 K": 0.539, "200 K": 0.661, "250 K": 0.753, "300 K": 0.82, "400 K": 0.906, "500 K": 0.954, "600 K": 0.984}}, "dielectric_response": {"method": "Perturbation theory in r²SCAN+rVV10 by our DFT code, on a shifted 2×2×2 mesh, with the ions' part from the harmonic modes at Γ. One soft mode can dominate that part in a cell.", "known_error": "These weren't themselves checked against measurements. In 356 oxide cells both constants were a median 2% above those of a method in VASP, whose static constant erred by about 25% against measured oxides. That one was 1.6 to 1.8 times too high for five of nine films with much La or Zr, and only 0.4 to 0.6 of the four highest measured constants, those of Nb₂O₅, SrTa₂O₆, LaLuO₃ and a bismuth borate.", "electronic_dielectric_constant": 4.35, "static_dielectric_constant": 19.8, "mean_born_charges_e": {"Al": 3.12, "Hf": 4.95, "N": -3.09, "O": -2.46}}, "run_times": ["r²SCAN+rVV10 relaxation, perturbation theory with a field and Allen–Feldman sums in our DFT code (99 atoms): 829 s on 16 vCPUs (AMD EPYC)."]}